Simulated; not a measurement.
{"formula": "K6O2BrCl", "space_group": "Cmmm", "property": "effective masses", "method": {"name": "r²SCAN+rVV10 without spin–orbit coupling or phonons, as the bare bands' conductivity masses, averaged over each edge's carriers at 300 K", "program": "The DFT code and BoltzTraP2 26.3.1", "known_error": "In our tests against HSE06 with spin–orbit coupling, r²SCAN's mean masses were 8% off for the electrons of 12 semiconductors and 13% off for the holes of nine, which were mostly too light."}, "notes": ["A carrier's mass is the harmonic mean over directions.", "The distance to the next band is the least at one k-point, among the states within 0.1 eV of the edge.", "The remaining notes are on the crystal's structure and ground state.", "The gap in r²SCAN+rVV10 is typically 20 to 30% too narrow, by our tests."], "structure": {"cell": {"a": 10.121, "b": 10.14, "c": 5.204}, "sites": [["K", "4e", 0.25, 0.25, 0], ["K", "4h", 0.3012, 0, 0.5], ["K", "4j", 0, 0.2052, 0.5], ["O", "4f", 0.25, 0.25, 0.5], ["Br", "2a", 0, 0, 0], ["Cl", "2b", 0.5, 0, 0]], "relaxed_in": "r²SCAN+rVV10", "starting_structure": "a calculated one, made by putting other elements into a structure from the Materials Project or the Crystallography Open Database and relaxing it with the learned potential PET-OMat"}, "values": {"electron_mass_mₑ": 0.42, "electron_masses_by_direction_mₑ": {"along b": 0.41, "along a": 0.42, "along c": 0.42}, "electron_density_of_states_mass_mₑ": 0.41, "effective_density_of_conduction_states_at_300_K_per_cm3": 6.6e+18, "conduction_bottom_at": "Γ", "distance_to_the_next_conduction_band_eV": 1.61, "hole_mass_mₑ": 2.0, "hole_masses_by_direction_mₑ": {"along a": 1.2, "along c": 2.5, "along b": 4.1}, "hole_density_of_states_mass_mₑ": 4.1, "effective_density_of_valence_states_at_300_K_per_cm3": 2.1e+20, "valence_top_at": "Γ", "distance_to_the_next_valence_band_eV": 0.0}, "ground_state": {"method": "r²SCAN+rVV10", "program": "dft", "energy_above_hull_meV_per_atom": 18, "magnetic_order": "none"}, "run_times": {"this_property": ["r²SCAN+rVV10 single point with band energies (10 atoms, 48 k-points, bands at 45 k-points): 19 s on 4 vCPUs (Intel Xeon).", "r²SCAN+rVV10 single point with band energies, 5 runs (10 atoms, 48 k-points): from 7 s to 18 s (both of those: bands at 320 k-points) on 16 vCPUs (Intel Xeon), summing to 54 s.", "BoltzTraP2, band interpolation and Boltzmann transport (10 atoms, 7 bands, 583 irreducible k-points): 19 s on 4 vCPUs (AMD EPYC).", "Together these used 17 vCPU-minutes."]}}